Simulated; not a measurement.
{"formula": "La3Sb2O", "space_group": "Pnma", "property": "Bader charges", "method": {"name": "r²SCAN+rVV10, with Bader's analysis of the density", "program": "our DFT code", "known_error": "In our tests on over 100 crystals, our DFT code's and VASP's mean charges of an element differed by 0.01 e in the median, and by about 0.3 e at most, in perchlorates, where our DFT code's match a calculation with all the electrons."}, "notes": ["Sites are numbered by element in the order of the structure's list, and are given only where an element's atoms differ by 0.05 e or more.", "A Bader charge is not an oxidation state: in a salt it's usually smaller, and in an alloy it also counts how the atoms share the space.", "Our own script averages the atoms' charges, and gives any maximum of the density on a bond between two like atoms of a non-metal or metalloid to those atoms.", "Electrons between the atoms, as in an electride, count as an atom's unless the density has a maximum there.", "The values leave out spin–orbit coupling."], "caution": "The crystal's structure or ground state is in some doubt; see the notes after the results.", "values": {"mean_charges_e": {"La": 1.62, "Sb": -1.75, "O": -1.38}, "charges_of_unlike_sites_e": {"La1": 1.68, "La2": 1.59, "La3": 1.6, "Sb1": -1.77, "Sb2": -1.72}, "mean_basin_volumes_Å3": {"La": 24.1, "Sb": 45.3, "O": 14.4}}, "structure": {"cell": {"a": 8.995, "b": 4.463, "c": 17.659}, "sites": [["La", "4c", 0.0168, 0.25, 0.1065], ["La", "4c", 0.144, 0.25, 0.5726], ["La", "4c", 0.3307, 0.25, 0.7689], ["Sb", "4c", 0.2425, 0.25, 0.9543], ["Sb", "4c", 0.4092, 0.25, 0.212], ["O", "4c", 0.3706, 0.25, 0.6363]], "relaxed_in": "r²SCAN+rVV10", "starting_structure": "a calculated one from the Alexandria database"}, "ground_state": {"method": "r²SCAN+rVV10", "program": "our DFT code", "energy_above_hull_meV_per_atom": 39, "magnetic_order": "ferromagnetic", "kind_of_order_is_decided_in_this_method": false}, "notes_on_the_results": {"notes": ["The remaining notes are on the crystal's structure and ground state.", "The magnetic order is undecided, since a rougher run with opposed spins, which are slight within the atomic spheres, ended near or below parallel spins and wasn't followed up. DFT often gives a metal weak moments that the real one lacks, so this one's may not be real."]}, "run_times": {"this_property": ["Our DFT code, r²SCAN+rVV10 single point with Bader charges (24 atoms, 128 k-points, spin-polarised): 3.0 min on 16 vCPUs (Intel Xeon)."]}}